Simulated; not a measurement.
{"formula": "CuAs2O4", "space_group": "P4_2/mbc", "property": "the optical frequencies, with the atoms that move in each", "method": {"name": "lattice dynamics at Γ, starting from the crystal as relaxed in SCAN", "program": "VASP 6.6.1", "run_in": "SCAN", "as_run": ["VASP calculated the vibrations at Γ from displacements in SCAN, for the relaxed crystal, in its magnetic order."], "in_general": "The harmonic frequencies at the zone centre of the primitive cell are calculated in the ground state's own method and magnetic order, for a metal or an insulator. They leave out the longitudinal shift, anharmonicity and the rest of the zone, so they can't show that a crystal is stable. Against 15 or more crystals' measurements, r²SCAN's and HSE06's highest frequency was typically 2 or 3% off, more if soft. Our DFT code gives the force constants, or VASP the forces on displaced atoms, from which our own scripts take them. The scripts impose the crystal's symmetry and the acoustic sum rule, and find the modes."}, "notes": ["VASP calculated the vibrations at Γ from displacements in SCAN, for the relaxed crystal, in its magnetic order."], "structure": {"cell": {"a": 8.626, "c": 5.544}, "sites": [["Cu", "4d", 0, 0.5, 0.25], ["As", "8h", 0.1585, 0.2021, 0], ["O", "8g", 0.2033, 0.7033, 0.25], ["O", "8h", 0.1228, 0.4042, 0]], "relaxed_in": "SCAN", "starting_structure": "a measured one from the Crystallography Open Database"}, "values": {"lowest_optical_vibration_at_Γ_in_cm⁻¹": 33, "highest_vibration_at_Γ_without_the_longitudinal_shift_in_cm⁻¹": 783}, "notes_on_the_results": {"notes": ["Optical vibrations at Γ in cm⁻¹, each with the element that has the largest share of its kinetic energy: 33 (72% As), 50 (×2, 65% As), 59 (67% O), 63 (74% As), 67 (73% As), 67 (×2, 49% As), 82 (×2, 45% As), 86 (58% O), 102 (×2, 79% Cu), 117 (69% As), 121 (×2, 88% O), 133 (73% As), 135 (×2, 55% O), 135 (72% As), 137 (70% As), 165 (53% O), 172 (57% O), 176 (×2, 62% As), 184 (55% As), 190 (×2, 61% Cu), 202 (65% As), 222 (58% O), 236 (56% O), 248 (72% As), 250 (×2, 41% O), 261 (80% As), 268 (×2, 59% O), 272 (×2, 55% As), 301 (59% O), 323 (52% O), 373 (56% O), 378 (×2, 82% O), 393 (×2, 98% O), 399 (62% O), 414 (×2, 43% O), 424 (45% O), 428 (72% O), 439 (52% O), 442 (×2, 75% O), 457 (82% O), 484 (86% O), 486 (×2, 86% O), 487 (85% O), 490 (81% O), 501 (×2, 77% O), 512 (77% O), 513 (77% O), 529 (83% O), 564 (98% O), 568 (×2, 93% O), 576 (100% O), 585 (×2, 89% O), 623 (90% O), 643 (92% O), 700 (×2, 89% O), 737 (×2, 90% O), 742 (91% O), 755 (91% O), 772 (90% O), 783 (90% O). In a polar crystal these are the transverse frequencies.", "Each element's frequency in cm⁻¹, if one of its atoms moved in every primitive cell, all in step, with the other atoms held, as a root mean square over sites and directions: Cu 254, As 280 and O 473. The root mean square of all the frequencies at Γ, with the three acoustic ones as zero, is 399 cm⁻¹."]}, "run_times": {"this_calculation": ["VASP, SCAN forces in one displaced cell for Γ phonons, 16 runs (28 atoms, 54 k-points, spin-polarised): 13 to 38 min each on 16 vCPUs, summing to 6.5 h."]}}